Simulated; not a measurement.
{"formula": "V15Cr", "space_group": "Cmmm", "property": "altermagnetism and spin splitting", "method": {"name": "r²SCAN", "program": "dft", "known_error": "Its classing of a given order agreed with a second analysis for all 137 antiferromagnets in our tests, so it is as sure as the calculated order and structure."}, "notes": ["In the calculated order, spins are opposed in all of the V2–V6 pairs at 2.97 Å and in all of the V1–V2 pairs at 2.98 Å. An element's sites are numbered as they come in the structure. The real crystal's pattern can be another.", "The remaining notes are on the crystal's structure and ground state.", "r²SCAN puts the magnetic metals Cr, Fe and Co too low in energy beside many of their compounds, so one that has been made can seem unstable, most of all where that element is among its competing phases.", "r²SCAN can give a metal moments that are too large, or that the real one lacks, and can choose the wrong order."], "values": {"is_altermagnet": false, "largest_spin_moment_within_a_sphere_μB": 1.06}, "structure": {"cell": {"a": 5.965, "b": 8.457, "c": 8.401}, "sites": [["V", "2a", 0, 0, 0], ["V", "2b", 0.5, 0, 0], ["V", "2c", 0.5, 0, 0.5], ["V", "4e", 0.25, 0.25, 0], ["V", "4f", 0.25, 0.25, 0.5], ["V", "8n", 0, 0.2519, 0.2494], ["V", "8o", 0.2449, 0, 0.2595], ["Cr", "2d", 0, 0, 0.5]], "relaxed_in": "r²SCAN", "starting_structure": "a guess, made by putting other elements into another crystal's structure, and relaxing or resizing it with learned potentials"}, "ground_state": {"method": "r²SCAN", "program": "dft", "energy_above_hull_meV_per_atom": 5, "magnetic_order": "antiferromagnetic"}, "notes_on_the_results": {"notes": ["It isn't an altermagnet, since a translation takes one spin's atoms to the other's, which makes the two spins' bands the same at every k-point. None of the orders that were searched is one."]}}